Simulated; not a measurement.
{"formula": "Y2NiF8", "space_group": "C2/m", "property": "effective masses", "method": {"name": "r²SCAN+U without spin–orbit coupling or phonons, as the bare bands' conductivity masses, averaged over each edge's carriers at 300 K", "program": "The DFT code and BoltzTraP2 26.3.1"}, "notes": ["A carrier's mass is the harmonic mean over directions.", "The distance to the next band is the least at one k-point, among the states within 0.1 eV of the edge.", "The moments are held in their order, which a real crystal may have lost at 300 K. Another order, even of nearly the same energy, can halve or double a heavy mass.", "Values are capped at 50 mₑ. A heavier mass is only rough, and the interpolation's noise can make it far too light.", "These masses can depend strongly on the U, and with the same U two codes differed by a quarter in one of our tests. Real carriers in such a crystal may hop as small polarons, which are left out.", "The remaining notes are on the crystal's structure and ground state.", "In our tests on five chlorides and bromides, the gap in r²SCAN with a U was up to 1.5 eV too narrow. We have tested no fluoride, whose gap may be several eV too narrow.", "r²SCAN+U can choose the wrong magnetic order, or give one to a crystal that really has none."], "caution": "Some of these results are doubtful; see the notes after them.", "values": {"electron_mass_mₑ": 11, "electron_masses_by_direction_mₑ": {"along b": 3.6, "at 10° from the normal to the ab plane": "over 50", "at 10° from a": "over 50"}, "electron_density_of_states_mass_mₑ": 16, "effective_density_of_conduction_states_at_300_K_per_cm3": 1.7e+21, "distance_to_the_next_conduction_band_of_its_spin_eV": 0.23, "hole_mass_mₑ": 37, "hole_masses_by_direction_mₑ": {"along c": 13, "normal to the bc plane": "over 50", "along b": "over 50"}, "hole_density_of_states_mass_mₑ": 22, "effective_density_of_valence_states_at_300_K_per_cm3": 2.5e+21, "distance_to_the_next_valence_band_of_its_spin_eV": 0.0}, "structure": {"cell": {"a": 9.441, "b": 7.047, "c": 4.543, "beta": 108.94}, "sites": [["Y", "4i", 0.3243, 0, 0.6192], ["Ni", "2a", 0, 0, 0], ["F", "4i", 0.1325, 0, 0.7566], ["F", "4i", 0.4197, 0, 0.2002], ["F", "8j", 0.1462, 0.1923, 0.2644]], "relaxed_in": "r²SCAN+U (U = 2.4 eV on Ni)", "starting_structure": "a calculated one from the Alexandria database"}, "ground_state": {"method": "r²SCAN+U", "program": "dft", "energy_above_hull_meV_per_atom": 49, "magnetic_order": "antiferromagnetic", "kind_of_order_is_decided_in_this_method": false}, "notes_on_the_results": {"notes": ["Electrons: 3.63 mₑ along b, 700 at 10° from the normal to the ab plane and 1500 at 10° from a, with a harmonic mean of 10.8. Their density-of-states mass, with all bands and valleys, is 16.5 mₑ. At the edge's own wavevector, the next band of its spin lies 0.39 eV higher. Among the states within 0.1 eV of the edge, that vertical distance falls to about 0.23 eV.", "Holes: 12.7 mₑ along c, 720 normal to the bc plane and over 1800 along b, with a harmonic mean of 37.2. Their density-of-states mass, with all bands and valleys, is 21.6 mₑ. At the edge's own wavevector, the next band of its spin lies 0.08 eV lower. Among the states within 0.1 eV of the edge, that vertical distance falls to zero.", "The magnetic cell is twice as large as the crystal's primitive cell. That folds the bands, so the next band can be the same one, brought from another wavevector.", "A check of the slopes at some points suggests that the interpolation makes the holes about 9% too heavy.", "The remaining notes are on the crystal's structure and ground state.", "The magnetic order is undecided, since the lowest states are too close to rank with confidence.", "The gap depends on the order: in r²SCAN+U and on the same k-points, another state, with a net moment of 2.0 μB per formula unit, has a gap that is 0.06 eV narrower."], "on_the_method": {"known_error": "We have no test on magnets or on bands as narrow as its electrons' and holes', whose masses depend strongly on the functional and the U, and whose real carriers often hop as small polarons."}}, "run_times": {"this_property": ["r²SCAN+U single point with band energies, 5 runs (22 atoms, 128 k-points, spin-polarised): from 18 s (bands at 1 k-point) to 61 s (bands at 320 k-points) on 16 vCPUs (AMD EPYC), summing to 3.5 min.", "BoltzTraP2, band interpolation and Boltzmann transport (22 atoms, 12 bands, 319 irreducible k-points): 5 s on 4 vCPUs (AMD EPYC).", "Together these used 56 vCPU-minutes."]}}